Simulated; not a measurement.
{"material": "amorphous La₀.₈Si₀.₂O₁.₆ on 4H-SiC", "family": "amorphous insulators on GaN and silicon carbide", "design": {"channel": "4H-SiC", "host": "La", "guest": "Si", "share": 0.2, "nitrogen": 0}, "what": "one periodic stack of amorphous La₀.₈Si₀.₂O₁.₆ and 4H-SiC(0001), with two interfaces", "formula": "La28C120H24O68Si127", "method": "Quenched from the melt with the learned potential PET-MAD, and partly relaxed in r²SCAN with the channel's inner planes held. The barriers use this stack's line-up, HSE06 edges for the channel, and dielectric-dependent PBE0 edges for the vibrating glass. The channel is two mirrored halves, whose backs are capped with hydrogen and face each other across a gap.", "check_against_measurements": {"summary": "Barriers for holes were compared with 18 photoemission values from three groups, mostly of simple oxides on GaN. A change of insulator within one group's values was 0.63 eV off, against 1.03 eV for predicting no change, but among the metal oxides alone it was hardly better than predicting no change. Barriers for electrons failed the same check (1.6 eV off, no better than no change), and oxynitrides, the interface's own dipole and the other properties are unchecked.", "properties": {"barrier for holes": {"bar": "missed, with an error in a change of 0.63 eV, where 0.5 was allowed and predicting no change gives 1.03", "least_change_taken_as_resolved": "0.65 eV"}}, "failed": {"barrier for electrons": "an error in a change of 1.63 eV, against a bar of 0.50 and 1.60 for predicting no change"}}, "known_limit": "Against 12 measured cases on GaN and SiC, ten of this method's conduction edges were within about 0.8 eV, as often high as low. MgO's was about 3 eV too low, and that of an oxide of Al and Ti 1.5 eV too high. So a change in the barrier for electrons between insulators was no better than predicting none.", "caveats": ["By our own rule, a cell is partly crystallised if its cations' strongest Bragg peak is over half a perfect crystal's. Glassy ones have 0.15 to 0.4 of it, and some lie between.", "The hybrid's gaps of these glasses can miss those of real films by about 2 eV either way. Silica's is 9.9 eV against a measured 8.9 (Afanas'ev and Stesmans, 2000), and MgO's barriers on GaN are 2.3 eV for holes and 0.1 for electrons, against a measured 1.2 and 2.8 (Supardan and colleagues, 2019)."], "quench_ps": 13.8, "partly_crystallised": false, "strongest_bragg_peak_of_the_cations": 0.247, "barriers_ev": {"electrons": 0.22, "holes": 2.479}, "r2scan_gap_at_one_k_point_ev": 1.959, "largest_force_left_ev_angstrom": 0.082, "structure_from_learned_potential": {"lattice_angstrom": [[9.228, 5.328, 0.0], [-9.228, 5.328, 0.0], [0.0, 0.0, 46.448]], "sites_fractional": [["Si", 0.9989, 0.504, 0.5908], ["Si", 0.167, 0.8349, 0.5914], ["Si", 0.0023, 0.0029, 0.5892], ["Si", 0.1704, 0.3332, 0.5911], ["Si", 0.3308, 0.6589, 0.5901], ["Si", 0.3398, 0.1714, 0.5917], ["Si", 0.5063, 0.5018, 0.5883], ["Si", 0.6557, 0.8262, 0.5881], ["Si", 0.4981, 0.9976, 0.5916], ["Si", 0.673, 0.3416, 0.5903], ["Si", 0.8333, 0.6754, 0.5895], ["Si", 0.8323, 0.1654, 0.5924], ["C", 0.1669, 0.6675, 0.5774], ["C", 0.334, 0.0017, 0.5779], ["C", 0.1707, 0.1685, 0.5771], ["C", 0.3349, 0.4971, 0.5761], ["C", 0.4931, 0.8313, 0.5761], ["C", 0.5034, 0.3333, 0.5763], ["C", 0.6674, 0.6685, 0.5746], ["C", 0.8304, 0.9985, 0.5775], ["C", 0.6672, 0.1676, 0.5784], ["C", 0.836, 0.507, 0.5765], ["C", 0.0032, 0.8369, 0.5765], ["C", 0.0003, 0.3339, 0.5786], ["Si", 0.1666, 0.667, 0.5362], ["Si", 0.3334, 0.0003, 0.5365], ["Si", 0.1679, 0.1673, 0.5361], ["Si", 0.3332, 0.4993, 0.5357], ["Si", 0.4982, 0.833, 0.5357], ["Si", 0.5003, 0.3327, 0.5358], ["Si", 0.6669, 0.6669, 0.5349], ["Si", 0.8327, 0.0001, 0.5362], ["Si", 0.6667, 0.1667, 0.5367], ["Si", 0.8338, 0.5013, 0.5359], ["Si", 0.0008, 0.8339, 0.5358], ["Si", 0.9998, 0.3333, 0.5367], ["C", 0.1667, 0.5, 0.5224], ["C", 0.3333, 0.8333, 0.5224], ["C", 0.1667, 1.0, 0.5224], ["C", 0.3333, 0.3333, 0.5224], ["C", 0.5, 0.6667, 0.5224], ["C", 0.5, 0.1667, 0.5224], ["C", 0.6667, 0.5, 0.5224], ["C", 0.8333, 0.8333, 0.5224], ["C", 0.6667, 1.0, 0.5224], ["C", 0.8333, 0.3333, 0.5224], ["C", 0.0, 0.6667, 0.5224], ["C", 0.0, 0.1667, 0.5224], ["Si", 0.1667, 0.5, 0.4816], ["Si", 0.3333, 0.8333, 0.4816], ["Si", 0.1667, 1.0, 0.4816], ["Si", 0.3333, 0.3333, 0.4816], ["Si", 0.5, 0.6667, 0.4816], ["Si", 0.5, 0.1667, 0.4816], ["Si", 0.6667, 0.5, 0.4816], ["Si", 0.8333, 0.8333, 0.4816], ["Si", 0.6667, 1.0, 0.4816], ["Si", 0.8333, 0.3333, 0.4816], ["Si", 0.0, 0.6667, 0.4816], ["Si", 0.0, 0.1667, 0.4816], ["C", 0.1667, 0.6667, 0.468], ["C", 0.3333, 0.0, 0.468], ["C", 0.1667, 0.1667, 0.468], ["C", 0.3333, 0.5, 0.468], ["C", 0.5, 0.8333, 0.468], ["C", 0.5, 0.3333, 0.468], ["C", 0.6667, 0.6667, 0.468], ["C", 0.8333, 0.0, 0.468], ["C", 0.6667, 0.1667, 0.468], ["C", 0.8333, 0.5, 0.468], ["C", 0.0, 0.8333, 0.468], ["C", 0.0, 0.3333, 0.468], ["Si", 0.1667, 0.6667, 0.4274], ["Si", 0.3333, 0.0, 0.4274], ["Si", 0.1667, 0.1667, 0.4274], ["Si", 0.3333, 0.5, 0.4274], ["Si", 0.5, 0.8333, 0.4274], ["Si", 0.5, 0.3333, 0.4274], ["Si", 0.6667, 0.6667, 0.4274], ["Si", 0.8333, 0.0, 0.4274], ["Si", 0.6667, 0.1667, 0.4274], ["Si", 0.8333, 0.5, 0.4274], ["Si", 0.0, 0.8333, 0.4274], ["Si", 0.0, 0.3333, 0.4274], ["C", 1.0, 0.5, 0.4139], ["C", 0.1667, 0.8333, 0.4139], ["C", 0.0, 0.0, 0.4139], ["C", 0.1667, 0.3333, 0.4139], ["C", 0.3333, 0.6667, 0.4139], ["C", 0.3333, 0.1667, 0.4139], ["C", 0.5, 0.5, 0.4139], ["C", 0.6667, 0.8333, 0.4139], ["C", 0.5, 1.0, 0.4139], ["C", 0.6667, 0.3333, 0.4139], ["C", 0.8333, 0.6667, 0.4139], ["C", 0.8333, 0.1667, 0.4139], ["Si", 1.0, 0.5, 0.3732], ["Si", 0.1667, 0.8333, 0.3732], ["Si", 0.0, 0.0, 0.3732], ["Si", 0.1667, 0.3333, 0.3732], ["Si", 0.3333, 0.6667, 0.3732], ["Si", 0.3333, 0.1667, 0.3732], ["Si", 0.5, 0.5, 0.3732], ["Si", 0.6667, 0.8333, 0.3732], ["Si", 0.5, 1.0, 0.3732], ["Si", 0.6667, 0.3333, 0.3732], ["Si", 0.8333, 0.6667, 0.3732], ["Si", 0.8333, 0.1667, 0.3732], ["C", 0.1667, 0.6667, 0.3596], ["C", 0.3333, 0.0, 0.3596], ["C", 0.1667, 0.1667, 0.3596], ["C", 0.3333, 0.5, 0.3596], ["C", 0.5, 0.8333, 0.3596], ["C", 0.5, 0.3333, 0.3596], ["C", 0.6667, 0.6667, 0.3596], ["C", 0.8333, 0.0, 0.3596], ["C", 0.6667, 0.1667, 0.3596], ["C", 0.8333, 0.5, 0.3596], ["C", 0.0, 0.8333, 0.3596], ["C", 0.0, 0.3333, 0.3596], ["H", 0.1667, 0.6667, 0.3365], ["H", 0.3333, 0.0, 0.3365], ["H", 0.1667, 0.1667, 0.3365], ["H", 0.3333, 0.5, 0.3365], ["H", 0.5, 0.8333, 0.3365], ["H", 0.5, 0.3333, 0.3365], ["H", 0.6667, 0.6667, 0.3365], ["H", 0.8333, 0.0, 0.3365], ["H", 0.6667, 0.1667, 0.3365], ["H", 0.8333, 0.5, 0.3365], ["H", 0.0, 0.8333, 0.3365], ["H", 0.0, 0.3333, 0.3365], ["Si", 0.9955, 0.4969, 0.9992], ["Si", 0.1699, 0.8363, 0.9989], ["Si", 0.0, 0.9996, 0.0025], ["Si", 0.1621, 0.3296, 0.0005], ["Si", 0.3309, 0.6698, 0.9983], ["Si", 0.332, 0.1679, 0.9999], ["Si", 0.5, 0.5015, 0.0023], ["Si", 0.6646, 0.8323, 0.0014], ["Si", 0.5041, 0.0048, 0.9993], ["Si", 0.6614, 0.3369, 0.9996], ["Si", 0.8327, 0.668, 0.0013], ["Si", 0.8354, 0.1662, 0.003], ["C", 0.1639, 0.6662, 0.0127], ["C", 0.3358, 0.0025, 0.0131], ["C", 0.1654, 0.1667, 0.0144], ["C", 0.3298, 0.4997, 0.0121], ["C", 0.499, 0.8346, 0.013], ["C", 0.4967, 0.3339, 0.0144], ["C", 0.6663, 0.6677, 0.0152], ["C", 0.8316, 0.9975, 0.0147], ["C", 0.6695, 0.1717, 0.0132], ["C", 0.8311, 0.5007, 0.0132], ["C", 0.0013, 0.8336, 0.0134], ["C", 0.0004, 0.3337, 0.0145], ["Si", 0.1663, 0.6668, 0.0536], ["Si", 0.3339, 0.0002, 0.0538], ["Si", 0.1668, 0.167, 0.0547], ["Si", 0.3321, 0.4999, 0.0539], ["Si", 0.4992, 0.8334, 0.054], ["Si", 0.4995, 0.3332, 0.0546], ["Si", 0.6667, 0.6668, 0.0551], ["Si", 0.8328, 0.9992, 0.0551], ["Si", 0.6669, 0.1678, 0.0542], ["Si", 0.833, 0.5, 0.0541], ["Si", 0.0006, 0.8332, 0.0544], ["Si", 0.0005, 0.3339, 0.0548], ["C", 0.1667, 0.5, 0.0676], ["C", 0.3333, 0.8333, 0.0676], ["C", 0.1667, 1.0, 0.0676], ["C", 0.3333, 0.3333, 0.0676], ["C", 0.5, 0.6667, 0.0676], ["C", 0.5, 0.1667, 0.0676], ["C", 0.6667, 0.5, 0.0676], ["C", 0.8333, 0.8333, 0.0676], ["C", 0.6667, 1.0, 0.0676], ["C", 0.8333, 0.3333, 0.0676], ["C", 0.0, 0.6667, 0.0676], ["C", 0.0, 0.1667, 0.0676], ["Si", 0.1667, 0.5, 0.1084], ["Si", 0.3333, 0.8333, 0.1084], ["Si", 0.1667, 1.0, 0.1084], ["Si", 0.3333, 0.3333, 0.1084], ["Si", 0.5, 0.6667, 0.1084], ["Si", 0.5, 0.1667, 0.1084], ["Si", 0.6667, 0.5, 0.1084], ["Si", 0.8333, 0.8333, 0.1084], ["Si", 0.6667, 1.0, 0.1084], ["Si", 0.8333, 0.3333, 0.1084], ["Si", 0.0, 0.6667, 0.1084], ["Si", 0.0, 0.1667, 0.1084], ["C", 0.1667, 0.6667, 0.122], ["C", 0.3333, 0.0, 0.122], ["C", 0.1667, 0.1667, 0.122], ["C", 0.3333, 0.5, 0.122], ["C", 0.5, 0.8333, 0.122], ["C", 0.5, 0.3333, 0.122], ["C", 0.6667, 0.6667, 0.122], ["C", 0.8333, 0.0, 0.122], ["C", 0.6667, 0.1667, 0.122], ["C", 0.8333, 0.5, 0.122], ["C", 0.0, 0.8333, 0.122], ["C", 0.0, 0.3333, 0.122], ["Si", 0.1667, 0.6667, 0.1626], ["Si", 0.3333, 0.0, 0.1626], ["Si", 0.1667, 0.1667, 0.1626], ["Si", 0.3333, 0.5, 0.1626], ["Si", 0.5, 0.8333, 0.1626], ["Si", 0.5, 0.3333, 0.1626], ["Si", 0.6667, 0.6667, 0.1626], ["Si", 0.8333, 0.0, 0.1626], ["Si", 0.6667, 0.1667, 0.1626], ["Si", 0.8333, 0.5, 0.1626], ["Si", 0.0, 0.8333, 0.1626], ["Si", 0.0, 0.3333, 0.1626], ["C", 1.0, 0.5, 0.1761], ["C", 0.1667, 0.8333, 0.1761], ["C", 0.0, 0.0, 0.1761], ["C", 0.1667, 0.3333, 0.1761], ["C", 0.3333, 0.6667, 0.1761], ["C", 0.3333, 0.1667, 0.1761], ["C", 0.5, 0.5, 0.1761], ["C", 0.6667, 0.8333, 0.1761], ["C", 0.5, 1.0, 0.1761], ["C", 0.6667, 0.3333, 0.1761], ["C", 0.8333, 0.6667, 0.1761], ["C", 0.8333, 0.1667, 0.1761], ["Si", 1.0, 0.5, 0.2168], ["Si", 0.1667, 0.8333, 0.2168], ["Si", 0.0, 0.0, 0.2168], ["Si", 0.1667, 0.3333, 0.2168], ["Si", 0.3333, 0.6667, 0.2168], ["Si", 0.3333, 0.1667, 0.2168], ["Si", 0.5, 0.5, 0.2168], ["Si", 0.6667, 0.8333, 0.2168], ["Si", 0.5, 1.0, 0.2168], ["Si", 0.6667, 0.3333, 0.2168], ["Si", 0.8333, 0.6667, 0.2168], ["Si", 0.8333, 0.1667, 0.2168], ["C", 0.1667, 0.6667, 0.2304], ["C", 0.3333, 0.0, 0.2304], ["C", 0.1667, 0.1667, 0.2304], ["C", 0.3333, 0.5, 0.2304], ["C", 0.5, 0.8333, 0.2304], ["C", 0.5, 0.3333, 0.2304], ["C", 0.6667, 0.6667, 0.2304], ["C", 0.8333, 0.0, 0.2304], ["C", 0.6667, 0.1667, 0.2304], ["C", 0.8333, 0.5, 0.2304], ["C", 0.0, 0.8333, 0.2304], ["C", 0.0, 0.3333, 0.2304], ["H", 0.1667, 0.6667, 0.2534], ["H", 0.3333, 0.0, 0.2534], ["H", 0.1667, 0.1667, 0.2534], ["H", 0.3333, 0.5, 0.2534], ["H", 0.5, 0.8333, 0.2534], ["H", 0.5, 0.3333, 0.2534], ["H", 0.6667, 0.6667, 0.2534], ["H", 0.8333, 0.0, 0.2534], ["H", 0.6667, 0.1667, 0.2534], ["H", 0.8333, 0.5, 0.2534], ["H", 0.0, 0.8333, 0.2534], ["H", 0.0, 0.3333, 0.2534], ["O", 0.1967, 0.4051, 0.889], ["O", 0.6682, 0.8142, 0.9656], ["La", 0.3846, 0.8889, 0.9261], ["O", 0.4187, 0.7288, 0.8983], ["La", 0.7932, 0.1657, 0.7255], ["O", 0.1353, 0.3032, 0.9639], ["O", 0.5948, 0.6935, 0.7358], ["O", 0.0674, 0.3543, 0.7153], ["O", 0.6244, 0.804, 0.6226], ["O", 0.6406, 0.3389, 0.965], ["O", 0.1267, 0.8232, 0.8021], ["O", 0.4939, 0.3917, 0.8411], ["O", 0.4708, 0.6875, 0.684], ["O", 0.5951, 0.1984, 0.7355], ["O", 0.8379, 0.5936, 0.7285], ["La", 0.8561, 0.5792, 0.6599], ["La", 0.3906, 0.4496, 0.6581], ["O", 0.3285, 0.6751, 0.9635], ["O", 0.7357, 0.2413, 0.8382], ["La", 0.4785, 0.7705, 0.7776], ["O", 0.4661, 0.8481, 0.7279], ["La", 0.5276, 0.1741, 0.8658], ["La", 0.3711, 0.004, 0.7321], ["O", 0.7738, 0.6174, 0.8352], ["O", 0.2214, 0.6279, 0.7657], ["Si", 0.992, 0.151, 0.9516], ["O", 0.6546, 0.6521, 0.9195], ["O", 0.3203, 0.6318, 0.6252], ["O", 0.892, 0.3315, 0.7705], ["La", 0.8818, 0.5624, 0.8831], ["Si", 0.5568, 0.7823, 0.7114], ["Si", 0.1387, 0.2507, 0.7221], ["La", 0.3172, 0.7815, 0.6574], ["La", 0.4415, 0.3263, 0.9279], ["La", 0.9343, 0.1218, 0.792], ["O", 0.0006, 0.113, 0.7395], ["O", 0.6985, 0.0166, 0.7755], ["O", 0.5187, 0.5978, 0.8072], ["O", 0.1752, 0.849, 0.9642], ["O", 0.1638, 0.0835, 0.7949], ["O", 0.6359, 0.351, 0.9018], ["O", 0.5615, 0.3984, 0.6821], ["Si", 0.3002, 0.8909, 0.814], ["O", 0.3527, 0.0018, 0.6841], ["O", 0.1066, 0.7153, 0.9098], ["La", 0.0552, 0.5257, 0.8037], ["O", 0.0414, 0.5283, 0.8528], ["O", 0.0053, 0.0102, 0.6247], ["O", 0.3524, 0.1811, 0.6277], ["La", 0.9657, 0.8698, 0.8398], ["O", 0.3183, 0.751, 0.8212], ["La", 0.164, 0.0195, 0.6588], ["La", 0.8741, 0.832, 0.7278], ["O", 0.1689, 0.2067, 0.6902], ["O", 0.6118, 0.0442, 0.8997], ["O", 0.9785, 0.47, 0.965], ["Si", 0.6008, 0.5652, 0.8346], ["O", 0.854, 0.1531, 0.9674], ["O", 0.1669, 0.8371, 0.6273], ["O", 0.8054, 0.2992, 0.6853], ["O", 0.4081, 0.9736, 0.7869], ["O", 0.7167, 0.9227, 0.7031], ["La", 0.5883, 0.4339, 0.7305], ["O", 0.0919, 0.6142, 0.6829], ["O", 0.8157, 0.6764, 0.9658], ["O", 0.5364, 0.3439, 0.7781], ["O", 0.4925, 0.9899, 0.6273], ["O", 0.8909, 0.0298, 0.8424], ["O", 0.9926, 0.5098, 0.6265], ["La", 0.6839, 0.852, 0.8917], ["O", 0.8326, 0.1586, 0.6287], ["O", 0.1769, 0.3304, 0.6268], ["O", 0.1166, 0.3495, 0.8176], ["La", 0.0904, 0.9209, 0.9239], ["O", 0.5221, 0.5243, 0.9666], ["La", 0.1499, 0.5272, 0.9278], ["La", 0.327, 0.5886, 0.8587], ["O", 0.9648, 0.1198, 0.9183], ["O", 0.1223, 0.8997, 0.7475], ["La", 0.7945, 0.9195, 0.6511], ["La", 0.0455, 0.5561, 0.7291], ["Si", 0.6678, 0.6691, 0.9532], ["O", 0.9291, 0.8309, 0.6809], ["O", 0.5257, 0.0176, 0.9647], ["La", 0.7329, 0.2367, 0.9339], ["O", 0.337, 0.0841, 0.9082], ["O", 0.9205, 0.3849, 0.9044], ["O", 0.3255, 0.1796, 0.9654], ["O", 0.8321, 0.6995, 0.6245], ["La", 0.9692, 0.2719, 0.8655], ["La", 0.6487, 0.2141, 0.7903], ["La", 0.0141, 0.3555, 0.6571], ["O", 0.9178, 0.8218, 0.8866], ["La", 0.5739, 0.1957, 0.6584], ["O", 0.0008, 0.0147, 0.9666], ["La", 0.3394, 0.3387, 0.7947], ["Si", 0.0876, 0.9251, 0.7798], ["O", 0.5828, 0.6656, 0.8597], ["O", 0.3173, 0.9896, 0.8412], ["O", 0.6911, 0.3635, 0.6255], ["O", 0.526, 0.5064, 0.6228], ["O", 0.9164, 0.8692, 0.7841], ["O", 0.2853, 0.3214, 0.7419]]}, "structure_after_r2scan": {"lattice_angstrom": [[9.228, 5.328, 0.0], [-9.228, 5.328, 0.0], [0.0, 0.0, 46.448]], "sites_fractional": [["Si", 0.9983, 0.5027, 0.5904], ["Si", 0.1678, 0.8334, 0.591], ["Si", 0.0028, 0.002, 0.589], ["Si", 0.1719, 0.3331, 0.5907], ["Si", 0.3301, 0.6586, 0.5892], ["Si", 0.3397, 0.1706, 0.5912], ["Si", 0.5053, 0.5015, 0.5878], ["Si", 0.6562, 0.8264, 0.5876], ["Si", 0.4987, 0.9974, 0.5908], ["Si", 0.6717, 0.3403, 0.5899], ["Si", 0.8329, 0.6735, 0.5895], ["Si", 0.8326, 0.1642, 0.5921], ["C", 0.1661, 0.6663, 0.5768], ["C", 0.3342, 0.0011, 0.5775], ["C", 0.1706, 0.1678, 0.5768], ["C", 0.335, 0.4972, 0.5756], ["C", 0.4935, 0.8311, 0.5756], ["C", 0.5029, 0.3332, 0.576], ["C", 0.6675, 0.668, 0.5745], ["C", 0.8312, 0.998, 0.5772], ["C", 0.6677, 0.1674, 0.5781], ["C", 0.8353, 0.5056, 0.5763], ["C", 0.0031, 0.8356, 0.5764], ["C", 0.0009, 0.3333, 0.5784], ["Si", 0.1664, 0.6668, 0.5361], ["Si", 0.3333, 0.0002, 0.5364], ["Si", 0.168, 0.1671, 0.5361], ["Si", 0.3333, 0.4992, 0.5355], ["Si", 0.4981, 0.8329, 0.5355], ["Si", 0.5002, 0.3326, 0.5357], ["Si", 0.667, 0.6667, 0.535], ["Si", 0.8329, 0.9998, 0.5361], ["Si", 0.6668, 0.1666, 0.5366], ["Si", 0.8337, 0.5013, 0.5358], ["Si", 0.0008, 0.8336, 0.5359], ["Si", 0.0, 0.3331, 0.5367], ["C", 0.1667, 0.5, 0.5224], ["C", 0.3333, 0.8333, 0.5224], ["C", 0.1667, 1.0, 0.5224], ["C", 0.3333, 0.3333, 0.5224], ["C", 0.5, 0.6667, 0.5224], ["C", 0.5, 0.1667, 0.5224], ["C", 0.6667, 0.5, 0.5224], ["C", 0.8333, 0.8333, 0.5224], ["C", 0.6667, 1.0, 0.5224], ["C", 0.8333, 0.3333, 0.5224], ["C", 0.0, 0.6667, 0.5224], ["C", 0.0, 0.1667, 0.5224], ["Si", 0.1667, 0.5, 0.4816], ["Si", 0.3333, 0.8333, 0.4816], ["Si", 0.1667, 1.0, 0.4816], ["Si", 0.3333, 0.3333, 0.4816], ["Si", 0.5, 0.6667, 0.4816], ["Si", 0.5, 0.1667, 0.4816], ["Si", 0.6667, 0.5, 0.4816], ["Si", 0.8333, 0.8333, 0.4816], ["Si", 0.6667, 1.0, 0.4816], ["Si", 0.8333, 0.3333, 0.4816], ["Si", 0.0, 0.6667, 0.4816], ["Si", 0.0, 0.1667, 0.4816], ["C", 0.1667, 0.6667, 0.468], ["C", 0.3333, 0.0, 0.468], ["C", 0.1667, 0.1667, 0.468], ["C", 0.3333, 0.5, 0.468], ["C", 0.5, 0.8333, 0.468], ["C", 0.5, 0.3333, 0.468], ["C", 0.6667, 0.6667, 0.468], ["C", 0.8333, 0.0, 0.468], ["C", 0.6667, 0.1667, 0.468], ["C", 0.8333, 0.5, 0.468], ["C", 0.0, 0.8333, 0.468], ["C", 0.0, 0.3333, 0.468], ["Si", 0.1667, 0.6667, 0.4274], ["Si", 0.3333, 0.0, 0.4274], ["Si", 0.1667, 0.1667, 0.4274], ["Si", 0.3333, 0.5, 0.4274], ["Si", 0.5, 0.8333, 0.4274], ["Si", 0.5, 0.3333, 0.4274], ["Si", 0.6667, 0.6667, 0.4274], ["Si", 0.8333, 0.0, 0.4274], ["Si", 0.6667, 0.1667, 0.4274], ["Si", 0.8333, 0.5, 0.4274], ["Si", 0.0, 0.8333, 0.4274], ["Si", 0.0, 0.3333, 0.4274], ["C", 1.0, 0.5, 0.4139], ["C", 0.1667, 0.8333, 0.4139], ["C", 0.0, 0.0, 0.4139], ["C", 0.1667, 0.3333, 0.4139], ["C", 0.3333, 0.6667, 0.4139], ["C", 0.3333, 0.1667, 0.4139], ["C", 0.5, 0.5, 0.4139], ["C", 0.6667, 0.8333, 0.4139], ["C", 0.5, 1.0, 0.4139], ["C", 0.6667, 0.3333, 0.4139], ["C", 0.8333, 0.6667, 0.4139], ["C", 0.8333, 0.1667, 0.4139], ["Si", 1.0, 0.5, 0.3732], ["Si", 0.1667, 0.8333, 0.3732], ["Si", 0.0, 0.0, 0.3732], ["Si", 0.1667, 0.3333, 0.3732], ["Si", 0.3333, 0.6667, 0.3732], ["Si", 0.3333, 0.1667, 0.3732], ["Si", 0.5, 0.5, 0.3732], ["Si", 0.6667, 0.8333, 0.3732], ["Si", 0.5, 1.0, 0.3732], ["Si", 0.6667, 0.3333, 0.3732], ["Si", 0.8333, 0.6667, 0.3732], ["Si", 0.8333, 0.1667, 0.3732], ["C", 0.1667, 0.6667, 0.3596], ["C", 0.3333, 0.0, 0.3596], ["C", 0.1667, 0.1667, 0.3596], ["C", 0.3333, 0.5, 0.3596], ["C", 0.5, 0.8333, 0.3596], ["C", 0.5, 0.3333, 0.3596], ["C", 0.6667, 0.6667, 0.3596], ["C", 0.8333, 0.0, 0.3596], ["C", 0.6667, 0.1667, 0.3596], ["C", 0.8333, 0.5, 0.3596], ["C", 0.0, 0.8333, 0.3596], ["C", 0.0, 0.3333, 0.3596], ["H", 0.1667, 0.6667, 0.3365], ["H", 0.3333, 0.0, 0.3365], ["H", 0.1667, 0.1667, 0.3365], ["H", 0.3333, 0.5, 0.3365], ["H", 0.5, 0.8333, 0.3365], ["H", 0.5, 0.3333, 0.3365], ["H", 0.6667, 0.6667, 0.3365], ["H", 0.8333, 0.0, 0.3365], ["H", 0.6667, 0.1667, 0.3365], ["H", 0.8333, 0.5, 0.3365], ["H", 0.0, 0.8333, 0.3365], ["H", 0.0, 0.3333, 0.3365], ["Si", 0.9941, 0.4944, 0.9989], ["Si", 0.17, 0.8347, 0.9984], ["Si", 0.0, 0.9973, 0.0023], ["Si", 0.162, 0.3278, 0.0002], ["Si", 0.3309, 0.6684, 0.9981], ["Si", 0.3311, 0.1664, 0.9993], ["Si", 0.4992, 0.4998, 0.0019], ["Si", 0.6644, 0.8308, 0.0009], ["Si", 0.5047, 0.0043, 0.9992], ["Si", 0.6606, 0.3362, 0.9996], ["Si", 0.8324, 0.6665, 0.0009], ["Si", 0.8358, 0.1639, 0.0026], ["C", 0.1634, 0.6644, 0.0123], ["C", 0.3357, 0.0015, 0.0128], ["C", 0.1651, 0.1651, 0.0142], ["C", 0.3297, 0.4985, 0.0118], ["C", 0.4991, 0.8335, 0.0128], ["C", 0.4957, 0.3326, 0.0142], ["C", 0.6657, 0.6662, 0.0148], ["C", 0.8314, 0.9954, 0.0145], ["C", 0.6703, 0.1709, 0.0129], ["C", 0.831, 0.4998, 0.0131], ["C", 0.0011, 0.8319, 0.0131], ["C", 0.0002, 0.3322, 0.0142], ["Si", 0.166, 0.6663, 0.0533], ["Si", 0.3339, 0.0001, 0.0536], ["Si", 0.1668, 0.1667, 0.0545], ["Si", 0.3319, 0.4994, 0.0538], ["Si", 0.4993, 0.8332, 0.0538], ["Si", 0.4991, 0.3329, 0.0544], ["Si", 0.6665, 0.6665, 0.0549], ["Si", 0.8325, 0.9987, 0.0549], ["Si", 0.6673, 0.1678, 0.0541], ["Si", 0.833, 0.5, 0.0539], ["Si", 0.0006, 0.8328, 0.0542], ["Si", 0.0004, 0.3336, 0.0545], ["C", 0.1667, 0.5, 0.0676], ["C", 0.3333, 0.8333, 0.0676], ["C", 0.1667, 1.0, 0.0676], ["C", 0.3333, 0.3333, 0.0676], ["C", 0.5, 0.6667, 0.0676], ["C", 0.5, 0.1667, 0.0676], ["C", 0.6667, 0.5, 0.0676], ["C", 0.8333, 0.8333, 0.0676], ["C", 0.6667, 1.0, 0.0676], ["C", 0.8333, 0.3333, 0.0676], ["C", 0.0, 0.6667, 0.0676], ["C", 0.0, 0.1667, 0.0676], ["Si", 0.1667, 0.5, 0.1084], ["Si", 0.3333, 0.8333, 0.1084], ["Si", 0.1667, 1.0, 0.1084], ["Si", 0.3333, 0.3333, 0.1084], ["Si", 0.5, 0.6667, 0.1084], ["Si", 0.5, 0.1667, 0.1084], ["Si", 0.6667, 0.5, 0.1084], ["Si", 0.8333, 0.8333, 0.1084], ["Si", 0.6667, 1.0, 0.1084], ["Si", 0.8333, 0.3333, 0.1084], ["Si", 0.0, 0.6667, 0.1084], ["Si", 0.0, 0.1667, 0.1084], ["C", 0.1667, 0.6667, 0.122], ["C", 0.3333, 0.0, 0.122], ["C", 0.1667, 0.1667, 0.122], ["C", 0.3333, 0.5, 0.122], ["C", 0.5, 0.8333, 0.122], ["C", 0.5, 0.3333, 0.122], ["C", 0.6667, 0.6667, 0.122], ["C", 0.8333, 0.0, 0.122], ["C", 0.6667, 0.1667, 0.122], ["C", 0.8333, 0.5, 0.122], ["C", 0.0, 0.8333, 0.122], ["C", 0.0, 0.3333, 0.122], ["Si", 0.1667, 0.6667, 0.1626], ["Si", 0.3333, 0.0, 0.1626], ["Si", 0.1667, 0.1667, 0.1626], ["Si", 0.3333, 0.5, 0.1626], ["Si", 0.5, 0.8333, 0.1626], ["Si", 0.5, 0.3333, 0.1626], ["Si", 0.6667, 0.6667, 0.1626], ["Si", 0.8333, 0.0, 0.1626], ["Si", 0.6667, 0.1667, 0.1626], ["Si", 0.8333, 0.5, 0.1626], ["Si", 0.0, 0.8333, 0.1626], ["Si", 0.0, 0.3333, 0.1626], ["C", 1.0, 0.5, 0.1761], ["C", 0.1667, 0.8333, 0.1761], ["C", 0.0, 0.0, 0.1761], ["C", 0.1667, 0.3333, 0.1761], ["C", 0.3333, 0.6667, 0.1761], ["C", 0.3333, 0.1667, 0.1761], ["C", 0.5, 0.5, 0.1761], ["C", 0.6667, 0.8333, 0.1761], ["C", 0.5, 1.0, 0.1761], ["C", 0.6667, 0.3333, 0.1761], ["C", 0.8333, 0.6667, 0.1761], ["C", 0.8333, 0.1667, 0.1761], ["Si", 1.0, 0.5, 0.2168], ["Si", 0.1667, 0.8333, 0.2168], ["Si", 0.0, 0.0, 0.2168], ["Si", 0.1667, 0.3333, 0.2168], ["Si", 0.3333, 0.6667, 0.2168], ["Si", 0.3333, 0.1667, 0.2168], ["Si", 0.5, 0.5, 0.2168], ["Si", 0.6667, 0.8333, 0.2168], ["Si", 0.5, 1.0, 0.2168], ["Si", 0.6667, 0.3333, 0.2168], ["Si", 0.8333, 0.6667, 0.2168], ["Si", 0.8333, 0.1667, 0.2168], ["C", 0.1667, 0.6667, 0.2304], ["C", 0.3333, 0.0, 0.2304], ["C", 0.1667, 0.1667, 0.2304], ["C", 0.3333, 0.5, 0.2304], ["C", 0.5, 0.8333, 0.2304], ["C", 0.5, 0.3333, 0.2304], ["C", 0.6667, 0.6667, 0.2304], ["C", 0.8333, 0.0, 0.2304], ["C", 0.6667, 0.1667, 0.2304], ["C", 0.8333, 0.5, 0.2304], ["C", 0.0, 0.8333, 0.2304], ["C", 0.0, 0.3333, 0.2304], ["H", 0.1667, 0.6667, 0.2534], ["H", 0.3333, 0.0, 0.2534], ["H", 0.1667, 0.1667, 0.2534], ["H", 0.3333, 0.5, 0.2534], ["H", 0.5, 0.8333, 0.2534], ["H", 0.5, 0.3333, 0.2534], ["H", 0.6667, 0.6667, 0.2534], ["H", 0.8333, 0.0, 0.2534], ["H", 0.6667, 0.1667, 0.2534], ["H", 0.8333, 0.5, 0.2534], ["H", 0.0, 0.8333, 0.2534], ["H", 0.0, 0.3333, 0.2534], ["O", 0.2095, 0.407, 0.8904], ["O", 0.6676, 0.8114, 0.9648], ["La", 0.3899, 0.8828, 0.9276], ["O", 0.4364, 0.735, 0.8972], ["La", 0.8027, 0.1651, 0.7251], ["O", 0.1353, 0.3002, 0.9633], ["O", 0.604, 0.6881, 0.7329], ["O", 0.0769, 0.3495, 0.7132], ["O", 0.6247, 0.8073, 0.622], ["O", 0.6396, 0.3396, 0.9649], ["O", 0.1419, 0.8309, 0.8046], ["O", 0.464, 0.4375, 0.844], ["O", 0.4916, 0.6885, 0.6802], ["O", 0.6007, 0.1937, 0.7347], ["O", 0.8458, 0.5881, 0.7264], ["La", 0.8576, 0.5755, 0.6605], ["La", 0.3977, 0.4398, 0.6589], ["O", 0.3301, 0.6736, 0.9631], ["O", 0.7528, 0.2406, 0.8385], ["La", 0.4864, 0.7618, 0.7746], ["O", 0.4636, 0.8338, 0.7241], ["La", 0.5502, 0.161, 0.8683], ["La", 0.3756, 0.9979, 0.731], ["O", 0.7625, 0.5892, 0.8343], ["O", 0.2272, 0.6176, 0.7654], ["Si", 0.9944, 0.1458, 0.9513], ["O", 0.6542, 0.6495, 0.919], ["O", 0.3154, 0.6317, 0.6241], ["O", 0.8962, 0.3252, 0.7705], ["La", 0.8914, 0.5573, 0.8822], ["Si", 0.5661, 0.7782, 0.709], ["Si", 0.1512, 0.2493, 0.7215], ["La", 0.3299, 0.7815, 0.657], ["La", 0.4453, 0.3218, 0.9275], ["La", 0.9453, 0.1232, 0.7907], ["O", 0.0116, 0.109, 0.7378], ["O", 0.7082, 0.0089, 0.7732], ["O", 0.5479, 0.6025, 0.8], ["O", 0.1767, 0.8459, 0.9637], ["O", 0.1751, 0.0871, 0.7921], ["O", 0.6439, 0.3517, 0.9016], ["O", 0.5787, 0.4032, 0.6825], ["Si", 0.3195, 0.8893, 0.8114], ["O", 0.3606, 0.0005, 0.6826], ["O", 0.1167, 0.7118, 0.9094], ["La", 0.0636, 0.5208, 0.8032], ["O", 0.0534, 0.5244, 0.8525], ["O", 0.0076, 0.0088, 0.6244], ["O", 0.3529, 0.1795, 0.6271], ["La", 0.9288, 0.8463, 0.8379], ["O", 0.3295, 0.7476, 0.8207], ["La", 0.1686, 0.0142, 0.6579], ["La", 0.8817, 0.8279, 0.7278], ["O", 0.1897, 0.2077, 0.69], ["O", 0.6282, 0.0452, 0.9011], ["O", 0.9742, 0.4649, 0.9645], ["Si", 0.6064, 0.5826, 0.8318], ["O", 0.8561, 0.1482, 0.9668], ["O", 0.1714, 0.8345, 0.6267], ["O", 0.8112, 0.2929, 0.6842], ["O", 0.4101, 0.9496, 0.7814], ["O", 0.7243, 0.9242, 0.7019], ["La", 0.599, 0.4276, 0.7316], ["O", 0.1015, 0.6094, 0.6819], ["O", 0.8144, 0.6728, 0.9652], ["O", 0.5389, 0.3258, 0.78], ["O", 0.4949, 0.9897, 0.6264], ["O", 0.9049, 0.0397, 0.8403], ["O", 0.9886, 0.5056, 0.6259], ["La", 0.6937, 0.8578, 0.8934], ["O", 0.8336, 0.1565, 0.6281], ["O", 0.1828, 0.3315, 0.6262], ["O", 0.1269, 0.3477, 0.8163], ["La", 0.0939, 0.9154, 0.9233], ["O", 0.5197, 0.5208, 0.9659], ["La", 0.1517, 0.5202, 0.9283], ["La", 0.3401, 0.5864, 0.8588], ["O", 0.9701, 0.1138, 0.9179], ["O", 0.1289, 0.8879, 0.7482], ["La", 0.7953, 0.9101, 0.6507], ["La", 0.0569, 0.5547, 0.7281], ["Si", 0.6661, 0.665, 0.9528], ["O", 0.9352, 0.8275, 0.6808], ["O", 0.5298, 0.0201, 0.9646], ["La", 0.7425, 0.2449, 0.9358], ["O", 0.3435, 0.0752, 0.9074], ["O", 0.9261, 0.3795, 0.9042], ["O", 0.3236, 0.177, 0.9647], ["O", 0.8312, 0.6949, 0.6245], ["La", 0.9822, 0.2693, 0.8654], ["La", 0.6465, 0.1942, 0.7913], ["La", 0.0198, 0.3545, 0.6559], ["O", 0.9245, 0.8132, 0.8858], ["La", 0.5822, 0.1918, 0.658], ["O", 0.0013, 0.0093, 0.9661], ["La", 0.3458, 0.3377, 0.795], ["Si", 0.099, 0.9229, 0.7805], ["O", 0.6302, 0.7253, 0.8507], ["O", 0.3858, 0.0232, 0.8331], ["O", 0.6874, 0.36, 0.625], ["O", 0.5224, 0.5063, 0.6224], ["O", 0.9262, 0.8649, 0.7838], ["O", 0.2952, 0.3247, 0.742]]}, "definitions": "The barrier for holes is the channel's valence edge less the insulator's, and that for electrons is the insulator's conduction edge less the channel's. By our own rule, the glass's valence edge passes over one filled level for every 20 anions, which in oxides usually puts it 0.2 to 0.7 eV under the highest, and with nitrogen can put it further. Its conduction edge passes over up to as many empty levels that are spread over fewer than ten atoms.", "run_times": ["r²SCAN and HSE06 on the channel's crystal (8 atoms): 8 s on 16 vCPUs (Intel Xeon).", "melt, quench and vibrations of the glass with PET-MAD, 6 runs (91 atoms): 763 to 1,144 s each on 4 vCPUs (Intel Xeon).", "r²SCAN relaxation of the glass in the DFT code, 6 runs (91 atoms): 180 to 575 s each on 16 vCPUs (AMD EPYC, Intel Xeon).", "levels of the glass in the DFT code, once with HSE06 and twice with dielectric-dependent PBE0, 6 runs (91 atoms): 192 to 446 s each on 16 vCPUs (AMD EPYC, Intel Xeon).", "melt and quench of the insulator on the channel with PET-MAD, 10 runs (271 atoms): 751 to 9,684 s each on 16 vCPUs (AMD EPYC, Intel Xeon).", "r²SCAN relaxation of the stack in the DFT code, 10 runs (367 atoms): 260 to 487 s each on 16 vCPUs (AMD EPYC)."]}